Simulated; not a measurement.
{"formula": "Hf3Zr2Ge4", "space_group": "P2_1/c", "property": "electric field gradients and quadrupole couplings", "method": {"name": "r²SCAN", "program": "dft", "known_error": "In our tests on 74 crystals, 83 quadrupole couplings of various elements lay typically 10% from the measured ones, and within 25% four times in five, though small ones can be far off."}, "notes": ["The gradients are for atoms at rest. Vzz is the tensor's principal value of largest size. A coupling is the size of eQVzz/h, for the isotope's tabulated quadrupole moment Q (Stone, IAEA, INDC(NDS)-0833, 2021). A site's number counts its element's sites in the structure's order.", "Spin–orbit coupling is left out, which can move the gradients at and beside Hf. In our tests it moved some heavy elements' by next to nothing, and Bi's in Bi₂Se₃ by over half."], "caution": "Some of these results are doubtful; see the notes after them.", "values": {"sites": {"Hf1": {"Vzz_1e21_V_per_m2": 7.16, "asymmetry": 0.45, "isotope": "177Hf", "quadrupole_coupling_size_MHz": 583, "highest_NQR_line_MHz": 122}, "Hf2": {"Vzz_1e21_V_per_m2": 7.19, "asymmetry": 0.38, "isotope": "177Hf", "quadrupole_coupling_size_MHz": 586, "highest_NQR_line_MHz": 124}, "Zr": {"Vzz_1e21_V_per_m2": 3.54, "asymmetry": 0.32, "isotope": "91Zr", "quadrupole_coupling_size_MHz": 15.1, "highest_NQR_line_MHz": 4.44}, "Ge1": {"Vzz_1e21_V_per_m2": 8.5, "asymmetry": 0.73, "Vzz_axis": "at 20° to its shortest bond (to Ge)", "isotope": "73Ge", "quadrupole_coupling_size_MHz": 40.3, "highest_NQR_line_MHz": 6.41}, "Ge2": {"Vzz_1e21_V_per_m2": -9.26, "asymmetry": 0.71, "Vzz_axis": "at 38° to its shortest bond (to Hf)", "isotope": "73Ge", "quadrupole_coupling_size_MHz": 43.9, "highest_NQR_line_MHz": 7.01}}}, "structure": {"cell": {"a": 7.19, "b": 7.182, "c": 6.98, "beta": 109.93}, "sites": [["Hf", "2a", 0, 0, 0], ["Hf", "4e", 0.2523, 0.1759, 0.7562], ["Zr", "4e", 0.3117, 0.6724, 0.9414], ["Ge", "4e", 0.0156, 0.6326, 0.1359], ["Ge", "4e", 0.42, 0.0313, 0.1553]], "relaxed_in": "r²SCAN", "starting_structure": "a guess, made by putting other elements into another crystal's structure, and relaxing or resizing it with learned potentials"}, "ground_state": {"method": "r²SCAN", "program": "dft", "energy_above_hull_meV_per_atom": 0, "magnetic_order": "none"}, "notes_on_the_results": {"notes": ["By Löwdin's projections, Ge1's p orbital along the axis of Vzz holds 0.93 electrons, and the two across it 1.09 each on average; Ge2's p orbital along the axis of Vzz holds 1.12 electrons, and the two across it 1.00 each on average. These counts move charge from anions to cations, so they compare only between sites with like neighbours, and to about 0.03 electron. In our tests an imbalance of under 0.2 electron followed the gradient poorly.", "At Hf1, Hf2 and Zr, a coarser mesh of k-points may change the gradient by up to a quarter, or by 0.04 × 10²¹ V/m² where it is small."]}, "run_times": {"this_property": ["r²SCAN single point with electric field gradients, 2 runs (18 atoms): 44 s (280 k-points) and 51 s (576 k-points) on 16 vCPUs.", "r²SCAN single point (18 atoms, 280 k-points): 35 s on 16 vCPUs (AMD EPYC).", "Together these used 35 vCPU-minutes."]}}